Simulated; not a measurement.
{"formula": "Sc2O3", "space_group": "Ia-3", "property": "point defect", "of": {"defect": "interstitial Fe"}, "method": {"name": "DD-RSH-CAM supercell at one k-point, with the atoms relaxed from where r²SCAN left them after a search in PBEsol, and corrected for its size, with r²SCAN's changes of energy in a larger supercell of 160 atoms", "program": "VASP 6.6.1, with our DFT code for the band gap and the permittivities, and pydefect 0.10.1 for the correction", "known_error": "Only four levels of V to Ni in semiconductors were checked, which were 0.5 eV from measured ones on average and up to 1.2; those tests had no larger supercell and no relaxation in the hybrid. This method failed a later check on impurities of many sorts, though it would have passed without the cases in Ge. It missed 6 of 24 measured levels, and we allowed at most a fifth. With each missed one put at a band edge, it was off by 19% of the gap on average, and a guess of mid-gap by 28%. That leaves out 82 more, which it hadn't settled or hadn't been run for. Of the 17 in hosts other than Ge it missed 3, and was off by 14%, against that guess's 25%."}, "notes": ["No charge more positive than +4 was calculated, though it may reach one, so a level may be missing. Only its likeliest places were calculated, so a lower one may have been missed. Only the nearest neighbours are listed, so longer bonds may be left out.", "In our tests on nine oxides of Zn, Cd or main-group metals, DD-RSH-CAM's gap was always wider than the measured one, by 0.7 eV on average. So this gap may be too wide, and levels may lie nearer one edge or both than is given.", "The remaining notes are on the crystal's structure and ground state.", "The gap in r²SCAN is typically 20 to 30% too narrow, by our tests."], "caution": "Some of these results are doubtful; see the notes after them.", "structure": {"cell": {"a": 9.836}, "sites": [["Sc", "8a", 0, 0, 0], ["Sc", "24d", 0.2859, 0, 0.25], ["O", "48e", 0.0955, 0.1415, 0.6312]], "relaxed_in": "r²SCAN", "starting_structure": "a measured one from the Crystallography Open Database"}, "values": {"host_band_gap_eV": 7.29, "stable_charges": [4, 3, 2, 1, 0], "further_charges_may_be_stable": true, "transition_levels": [{"charges": "+4/+3", "above_valence_band_eV": 0.91, "below_conduction_band_eV": 6.37}, {"charges": "+3/+2", "above_valence_band_eV": 2.58, "below_conduction_band_eV": 4.7}, {"charges": "+2/+1", "above_valence_band_eV": 3.14, "below_conduction_band_eV": 4.15}, {"charges": "+1/0", "above_valence_band_eV": 6.58, "below_conduction_band_eV": 0.71}], "capture_of_a_carrier": {"charge_before": 3, "captures": "electron", "zero_phonon_line_eV": 4.7, "relaxation_energy_eV": 1.13, "mean_phonon_energy_meV": 76, "huang_rhys_factor": 15.0, "classical_barrier_to_nonradiative_capture_eV": 2.82, "emission_peak_if_radiative_eV": 3.57, "emission_width_at_300_K_eV": 0.73}}, "ground_state": {"method": "r²SCAN", "program": "our DFT code", "energy_above_hull_meV_per_atom": 0, "magnetic_order": "none"}, "notes_on_the_results": {"notes": ["Charges from +4 to 0 were calculated, in a supercell of 80 atoms whose images lie 9.8 Å apart. There, at one mean-value k-point, away from Γ, VASP relaxed 29 defect structures with PBEsol, and then, with r²SCAN, the best at each charge that the defect held. A relaxation stops, often at its first step in the second functional, once it is predicted to gain under 4 meV more in the first or 8 meV in the second, and that gain is counted. One that runs out of steps may have up to 50 meV left. The size correction (after Kumagai and Oba) uses a static permittivity of 15.6.", "VASP then relaxed the perfect cell and five of the defect's structures in DD-RSH-CAM, on the same lattice. The perfect cell's atoms moved by up to 0.02 Å, which gained 0.05 eV, and the defect's structures were given the same moves beforehand. The valence-band top is the perfect cell's highest level, moved by r²SCAN's step from its k-point to the true top. The gap of 7.29 eV is DD-RSH-CAM's by our DFT code on r²SCAN's structure, plus the 0.05 eV by which relaxing widened it at the cell's k-point. DD-RSH-CAM's share of exact exchange falls from 100% at short range to 24% at long range, which is the inverse of the crystal's electronic permittivity, and is half way between at 0.3 Å.", "With r²SCAN, VASP also relaxed the states that are stable or nearly so in a larger supercell, of 160 atoms whose images lie 13.9 Å apart, and corrected them likewise. That changed their energies by +0.16 eV at +4, +0.08 eV at +3, +0.02 eV at +2, −0.01 eV at +1 and +0.01 eV at 0. DD-RSH-CAM wasn't run in that cell, and its energies at those charges are given the same changes.", "As the Fermi level rises through the gap, the defect's charge goes from +4 to +3, then +2, then +1, then 0. (+4/+3) lies 0.91 eV above the valence-band top and 6.37 eV below the conduction-band bottom. (+3/+2) lies 2.58 eV above the valence-band top and 4.70 eV below the conduction-band bottom. (+2/+1) lies 3.14 eV above the valence-band top and 4.15 eV below the conduction-band bottom. (+1/0) lies 6.58 eV above the valence-band top and 0.71 eV below the conduction-band bottom. No negative state was found to be stable in the gap.", "Counting from the valence-band top, the study from r²SCAN's energies, in HSE06's gap of 5.7 eV, has (+4/+3) at 0.62 eV; (+3/+2) at 1.83 eV; (+2/+1) at 2.75 eV; (+1/0) at 4.74 eV. That puts (+4/+3) 5.08 eV, (+3/+2) 3.87 eV, (+2/+1) 2.95 eV and (+1/0) 0.95 eV below HSE06's conduction-band bottom.", "At a charge of +2, it has 6 O at 2.03 Å. At a charge of +1, with three unpaired electrons and 88% of the atoms' spin on one Fe, it has 6 O at 2.16 Å and 6 Sc at 2.60 Å. At a charge of +3, with one unpaired electron and 89% of the atoms' spin on one Fe, it has 6 O at 1.95 Å. At a charge of 0, with two unpaired electrons and 76% of the atoms' spin on one Fe, it has 6 O at 2.17 to 2.31 Å and 4 Sc at 2.48 to 2.53 Å. At a charge of +4, with two unpaired electrons and 78% of the atoms' spin on one Fe, it has 6 O at 1.91 Å.", "The defect's own relaxation in DD-RSH-CAM gained 0.05 eV at +4, 0.06 eV at +3, 0.03 eV at +2, 0.01 eV at +1 and 0.35 eV at 0.", "At a charge of +3 the defect can capture an electron from the conduction-band bottom, which frees 4.70 eV. The atoms then move, by 1.4 amu^½ Å in mass-weighted distance, and give 1.13 eV to phonons, so the emission peaks at 3.57 eV. Of that relaxation, 0.33 eV is the correction for the cell's size, mostly for the ions' polarisation beyond it. The motion and its forces are only those within the cell. By the forces that set off that motion, the phonons' mean energy is 76 meV, and so the Huang–Rhys factor is 15. That makes the band 0.69 eV wide at half its height in the cold, and 0.73 eV at 300 K. The two states' parabolas cross 2.8 eV up, which is the classical barrier to capture without light. Any error in DD-RSH-CAM's gap passes into these energies. Stiff modes rule the phonons' mean energy, so the Huang–Rhys factor is a lower bound. This isn't the light of a transition within Fe's own d or f shells, which wasn't calculated. This hybrid's light wasn't checked against measurement.", "Where Fe has a partly filled d or f shell, its levels are less sure, since its starting structures and spins come from semilocal functionals, and a hybrid too can misplace such a shell. No run was made at a negative charge, since the search stops where PBEsol shows no level of the defect's own for more electrons, so such a state isn't ruled out.", "In r²SCAN another spin lay about as low at a charge of +2. The hybrid may not have been run with that spin, so such a charge may be more stable than it seems here.", "The functionals r²SCAN, HSE06 and DD-RSH-CAM agree that this defect can turn positive (a donor level), and that it is stable at a charge of +4, +3, +2, +1 and 0. A level counts here however deep it is, and needn't dope the crystal. Further charges may be stable in each. Of the levels that can be compared, (+1/0) differs most: r²SCAN, HSE06 and DD-RSH-CAM put it 83%, 94% and 90% of the way up their gaps, and differ by 11% of the gap. These results aren't independent: each hybrid starts from r²SCAN's structures and spins and tries no other charge, and r²SCAN takes HSE06's band edges.", "Across a series of dopants between the atoms in this crystal, r²SCAN, HSE06 and DD-RSH-CAM mostly agree on the trend of the levels that all three give as values. Among 12 dopants, 86 pairs of those levels have the same charges and lie at least 5% of the gap apart in some functional, and all three put 81 of these pairs in the same order. That leaves out any level that one of them doesn't settle, on which they may agree less. On whether a dopant can turn positive, negative, both or neither anywhere in the gap, they agree for 13 of the 13 whose stable charges all three give.", "The remaining notes are on the crystal's structure and ground state.", "Only estimates put some other structures of this formula higher, so one may still be lower. They rest partly on a stored DFT result in ABINIT's r²SCAN, shifted by a fit to the scale of our DFT code's r²SCAN, and partly on a structure that a learned potential relaxed, and DFT didn't."]}, "run_times": {"this_property": ["Our DFT code, r²SCAN DFPT permittivity and Born charges with their ground state (40 atoms, 3×3×3 k-mesh, further k-points of its own for the field's response): 35 s on 16 vCPUs (AMD EPYC).", "Our DFT code, RPA@r²SCAN dielectric matrix at one q-point with its ground state (40 atoms, 1 k-point, 1,985 empty bands, 150 eV screening cutoff): 77 s on 16 vCPUs (Intel Xeon).", "Our DFT code, DD-RSH-CAM single point (40 atoms, 3×3×3 k-mesh): 1.9 min on 16 vCPUs (AMD EPYC).", "Our DFT code, DD-RSH-CAM's screened stand-in single point with band energies (40 atoms, 3×3×3 k-mesh, bands at 3 k-points): 4.7 min on 16 vCPUs (Intel Xeon).", "Our DFT code, r²SCAN single point (40 atoms, 3×3×3 k-mesh): 9 s on 4 vCPUs (AMD EPYC).", "Our DFT code, HSE06 single point with band energies (40 atoms, 3×3×3 k-mesh, bands at 3 k-points): 2.1 min on 16 vCPUs (AMD EPYC).", "Our DFT code, r²SCAN single point with band energies (40 atoms, 4×4×4 k-mesh, bands at 4 k-points): 6 s on 16 vCPUs (AMD EPYC).", "Our DFT code, r²SCAN DFPT Γ-point phonons, permittivity and Born charges with their ground state (40 atoms, 3×3×3 k-mesh, further k-points of its own for the field's response): 77 s on 16 vCPUs (AMD EPYC).", "pydefect, finite-size charge corrections, 41 runs: 2 to 4 s each on 4 vCPUs, summing to 1.7 min.", "Its runs, timed or not, include those on the perfect crystal, and the semilocal search for the defect's structures."]}}